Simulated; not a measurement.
{"formula": "Ca3Ge2", "space_group": "P4/mbm", "property": "plasma frequency and Fermi velocity", "method": {"name": "r²SCAN", "program": "The DFT code and BoltzTraP2 26.3.1", "known_error": "In our tests on 28 metals, its plasma frequencies missed the measured ones by 13% in the median and were mostly too high, most of all in the magnets Fe and FeSn, at 1.7 and 2.6 times the measured."}, "notes": ["BoltzTraP2 interpolated the bands from 190 irreducible k-points. The sums over the Fermi surface are at 300 K, without spin–orbit coupling. The plasma frequency is Drude's, unscreened. All electrons are taken to have one mean free path λ, which isn't calculated. Correlations that make electrons heavier are left out.", "These are the figures of the magnetic order that is given, and can change much with that order."], "values": {"plasma_frequency_eV": 1.28, "rms_fermi_velocity_1e5_m_per_s": 2.02, "resistivity_times_mean_free_path_1e-16_ohm_m2": 69.2, "lowest_plasma_frequency_eV": 0.92, "highest_plasma_frequency_eV": 1.8, "resistivity_times_mean_free_path_along_best_axis_1e-16_ohm_m2": 42.2, "resistivity_times_mean_free_path_along_worst_axis_1e-16_ohm_m2": 102}, "structure": {"cell": {"a": 7.816, "c": 4.382}, "sites": [["Ca", "2a", 0, 0, 0], ["Ca", "4h", 0.1715, 0.6715, 0.5], ["Ge", "4g", 0.3841, 0.8841, 0]], "relaxed_in": "r²SCAN", "starting_structure": "a calculated one from the Alexandria database"}, "ground_state": {"method": "r²SCAN", "program": "dft", "energy_above_hull_meV_per_atom": 78, "magnetic_order": "antiferromagnetic", "kind_of_order_is_decided_in_this_method": false}, "notes_on_the_results": {"notes": ["The plasma frequency is 0.92 eV in the ab plane and 1.80 along c, with a root mean square of 1.28. On their own k-mesh, these sums have 0.41 states per eV and atom at the Fermi level.", "The resistivity times λ is 102 × 10⁻¹⁶ Ω m² in the ab plane and 42.2 along c, with a harmonic mean of 69.2.", "The remaining notes are on the crystal's structure and ground state.", "The magnetic order is undecided, since the lowest states are too close to rank with confidence. Each spin is spread over several atoms or lies between them. The spin density's absolute value adds up to 0.63 μB per formula unit, and the moments within atomic spheres, without their signs, to 0.03. The state that counts as parallel spins has a net moment of 0.47 μB per formula unit, though part of that state's own spin density is opposed, so that its absolute value adds up to 0.75. DFT often gives a metal weak moments that the real one lacks, so this one's may not be real."]}, "run_times": {"this_property": ["r²SCAN single point with band energies (20 atoms, 192 k-points, bands at 36 k-points, spin-polarised): 5.6 min on 4 vCPUs (Intel Xeon).", "r²SCAN single point with band energies, 4 runs (20 atoms, 192 k-points, spin-polarised): from 3.5 min (bands at 190 k-points) to 4.8 min (bands at 320 k-points) on 16 vCPUs (Intel Xeon), summing to 15 min.", "BoltzTraP2, band interpolation and Boltzmann transport, 3 runs (20 atoms, 14 bands): from 4 s (36 irreducible k-points) to 6 s (190 irreducible k-points) on 4 vCPUs (AMD EPYC), summing to 14 s.", "Together these used 4.5 vCPU-hours."]}}